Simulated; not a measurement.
{"formula": "Sc2Ru5InSi2", "space_group": "P4/mbm", "property": "optical response and colour of a metal", "method": {"name": "r²SCAN", "program": "dft", "known_error": "In our tests on 21 metals, its reflectance near 633 nm missed the measured one by 4 percentage points in the median, but by 19 to 28 in copper, TiN and AuAl₂, and in an earlier test by 38 in VN."}, "notes": ["The spectrum is that of independent particles, without local fields or spin–orbit coupling. The free electrons' damping isn't calculated, but taken as 0.1 eV. The transitions between bands are smeared by 0.1 eV, and their lifetimes, which would smooth peaks and dips, are left out.", "A reflectance is a flat surface's at normal incidence, and the colour is that of its mirror reflection in daylight. They and ε are means over polarisations. The film is free-standing and has that mean ε, and the sunlight is AM1.5G. The sphere is far smaller than the wavelength, and a value for a range is a mean over photon energy.", "The lowest plasmon is taken as the first energy at which ε₁ rises through zero with an ε₂ under 2, or under 5 if that zero is sharp. The strongest peak of energy loss can lie far higher."], "values": {"unscreened_plasma_energy_of_free_electrons_eV": 3.3, "least_unscreened_plasma_energy_over_polarisations_eV": 2.17, "polarisation_of_plasmon_and_onset": "along c", "lowest_plasmon_eV": 7.99, "interband_onset_eV": null, "reflectance_percent": {"450 nm": 49, "550 nm": 47, "633 nm": 43, "650 nm": 43}, "permittivity_at_633_nm": {"ε1": 11, "ε2": 15}, "interband_ε2": {"0.5 eV": 45, "0.75 eV": 23, "1 eV": 23, "1.25 eV": 16, "1.5 eV": 12, "2 eV": 15, "3 eV": 18, "5 eV": 8.8}, "colour_CIELAB": {"L*": 74, "a*": -2, "b*": -3, "C*": 3}, "sunlight_absorbed_by_an_opaque_piece_percent": 50, "daylight_through_a_10_nm_film_percent": 24, "width_of_hyperbolic_range_eV": 0.0, "absorption_of_a_small_sphere_in_water_um2_per_um3": {"400 to 700 nm": 10, "700 to 1350 nm": 6.9}, "mean_interband_ε2_from_800_to_2500_nm": 22}, "structure": {"cell": {"a": 9.806, "c": 3.226}, "sites": [["Sc", "4g", 0.1727, 0.6727, 0], ["Ru", "2c", 0, 0.5, 0.5], ["Ru", "8j", 0.0711, 0.212, 0.5], ["In", "2a", 0, 0, 0], ["Si", "4g", 0.3731, 0.8731, 0]], "relaxed_in": "r²SCAN", "starting_structure": "a calculated one from the Alexandria database"}, "ground_state": {"method": "r²SCAN", "program": "dft", "energy_above_hull_meV_per_atom": 5, "magnetic_order": "none"}, "notes_on_the_results": {"notes": ["The free electrons' plasma energy is 3.30 eV (2.2 across c and 4.8 along c). The plasmon is given for light polarised along c, where the crystal conducts best. That polarisation's ε₁ first rises through zero at 1.24 eV, but with an ε₂ of 16 that is too damped to count as a plasmon. The lowest zero that is sharp, or has little loss, is the plasmon at 7.99 eV. By axis, the lowest plasmons are: none under 8 eV (a zero at 1.16 eV is too damped) across c and 7.99 eV (a zero at 1.24 eV is too damped) along c.", "Up to 8 eV, the mean ε₂ of the transitions between bands has a local peak of 19 at 2.7 eV. For light polarised along c, the ε₂ of the transitions between bands is already over 1 at 0.3 eV, the lowest energy that is looked at, so no onset is given. A clear window, in which it stays under 1 just above the plasmon, is looked for only where the plasmon lies under 5 eV.", "At 633 nm, depending on the polarisation, it reflects 41% across c and 46% along c, a contrast of 5 points.", "Between 0.5 and 5 eV, a small sphere of it in water absorbs with its most prominent peak at 1.44 eV, where its cross-section for each volume is 8.8 μm² per μm³ and ε is 4.9 + 11i for the polarisation that absorbs most. By 5 eV that cross-section has risen further, to 57. The sphere's plasmon needs ε₁ near −3.5 and a small ε₂.", "From 3.80 eV to 4.55 eV, ε₁ is negative for one polarisation and positive for another, and that is the widest of several such stretches. But to count as hyperbolic it has to be larger in size than ε₂ in both, and no such range is 0.05 eV wide. Within that stretch it comes nearest at 4.44 eV, where ε is −1.8 + 10i across c and 1.2 + 13i along c."]}, "run_times": {"this_property": ["r²SCAN single point with independent-particle optics (20 atoms, 224 k-points, 112-point k-mesh for the optics, 290 bands, k·p interpolation between the k-points): 4.4 min on 4 vCPUs (AMD EPYC)."]}}